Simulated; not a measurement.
{"formula": "Na3PtSc3O8", "space_group": "R-3m", "property": "refractive index and optical absorption", "method": {"name": "r²SCAN by independent particles, moved to HSE06's gap, without excitons, local fields, phonons or spin–orbit coupling", "program": "dft", "known_error": "In our tests on 54 crystals with direct gaps over 1.2 eV, it missed the refractive index measured below the gap by 3% on average, while Abbe numbers were about a quarter too high, and absorption near the edge was often only half the measured."}, "notes": ["If p, d or f levels of Pt form a band edge, spin–orbit coupling mixes them, which can brighten a weak or forbidden transition, though not one that parity forbids.", "If this gap lies between the filled and the empty d levels of Pt, excitations within that shell can absorb light far below it.", "The onsets share the error of HSE06's gap. We have no test on such crystals, and in our tests on nine compounds of Pd, Pt or Ir without moments, none an oxide, fluoride or chloride, HSE06 missed the measured gap by 0.3 eV on average, either way.", "Coordinates of k are in the reciprocal axes of the conventional cell.", "The remaining notes are on the crystal's structure and ground state.", "In our tests on compounds of Rh, Ir, Pd, Pt or Au with oxygen or a halogen, the gap in r²SCAN was typically 30 to 50% narrower than HSE06's, which may itself be too wide.", "With spin–orbit coupling a gap in r²SCAN is usually too narrow, so it needn't be nearer the real one than the gap without."], "caution": "Some of these results are doubtful; see the notes after them.", "values": {"refractive_index_at_long_wavelengths": 1.94, "electronic_permittivity": 3.78, "refractive_index_at_589_nm": 1.99, "refractive_index_at_589_nm_by_polarisation": {"across c": 2.05, "along c": 1.86}, "birefringence_at_long_wavelengths": 0.169, "birefringence_at_589_nm": 0.186, "abbe_number": 31, "onset_of_direct_absorption_at_1_per_μm_eV": 4.45, "onset_above_band_gap_eV": 0.63, "onset_of_direct_absorption_at_10_per_μm_eV": 5.46, "direct_absorption_at_589_nm_per_μm": 0, "efficiency_of_an_ideal_solar_cell_0.5_μm_thick_by_direct_absorption_percent": 0.0}, "structure": {"cell": {"a": 6.255, "c": 16.279}, "sites": [["Na", "9d", 0.5, 0, 0.5], ["Pt", "3a", 0, 0, 0], ["Sc", "9e", 0.5, 0, 0], ["O", "6c", 0, 0, 0.2666], ["O", "18h", 0.1613, 0.8387, 0.0666]], "relaxed_in": "r²SCAN", "starting_structure": "a calculated one from the Alexandria database"}, "ground_state": {"method": "r²SCAN", "program": "dft", "energy_above_hull_meV_per_atom": 16, "magnetic_order": "none"}, "notes_on_the_results": {"notes": ["Every transition is moved up by 1.34 eV, which makes the least direct gap 3.81 eV, as in HSE06. That is also its band gap.", "The transition across r²SCAN's least direct gap, at the zone-boundary point k = (0, 0.5, 1), is forbidden or nearly so: its Kane energy 2|p|²/m is under 0.01 eV. The first transition at that point whose mean Kane energy is 1 eV or more lies 1.77 eV higher.", "Direct absorption that is under 1 per μm, but can still matter in a thick piece, begins at the least direct gap of 3.81 eV.", "The polarisations' onsets lie close together: their spread, from where one reaches 1 per μm to where all do, is 0.04 eV.", "Up to 11 eV, the mean ε₂, smoothed by 0.1 eV, has peaks of 5.4 at 6.6 eV, 5.4 at 7.9 eV, 4.3 at 9.1 eV and 5.4 at 10.4 eV.", "Spin–orbit coupling, which is left out, narrows the least direct gap by 0.08 eV, and may move the onsets by as much."]}, "run_times": {"this_property": ["HSE06 single point (15 atoms, 4×4×4 k-mesh): 19 s on 16 vCPUs (Intel Xeon).", "r²SCAN single point with independent-particle optics (15 atoms, 108 k-points, 125 bands, k·p interpolation between the k-points): 57 s on 4 vCPUs (Intel Xeon).", "r²SCAN single point with independent-particle optics (15 atoms, 108 k-points, 1 k-point for the optics, 42 empty bands): 24 s on 4 vCPUs (Intel Xeon).", "Together these used 10 vCPU-minutes."]}}